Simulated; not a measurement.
{"formula": "Pd8SiSb2", "space_group": "C2/m", "property": "Bader charges", "method": {"name": "r²SCAN, with Bader's analysis of the density", "program": "our DFT code", "known_error": "In our tests on over 100 crystals, our DFT code's and VASP's mean charges of an element differed by 0.01 e in the median, and by about 0.3 e at most, in perchlorates, where our DFT code's match a calculation with all the electrons."}, "notes": ["Sites are numbered by element in the order of the structure's list, and are given only where an element's atoms differ by 0.05 e or more.", "A Bader charge is not an oxidation state: in a salt it's usually smaller, and in an alloy it also counts how the atoms share the space.", "Our own script averages the atoms' charges, and gives any maximum of the density on a bond between two like atoms of a non-metal or metalloid to those atoms.", "Electrons between the atoms, as in an electride, count as an atom's unless the density has a maximum there.", "The values leave out spin–orbit coupling."], "values": {"mean_charges_e": {"Pd": -0.27, "Si": 0.97, "Sb": 0.59}, "charges_of_unlike_sites_e": {"Pd1": -0.3, "Pd2": -0.35, "Pd3": -0.18, "Pd4": -0.25}, "mean_basin_volumes_Å3": {"Pd": 16.6, "Si": 10.2, "Sb": 17.1}}, "structure": {"cell": {"a": 14.626, "b": 4.33, "c": 5.986, "beta": 110.68}, "sites": [["Pd", "4i", 0.0976, 0, 0.4165], ["Pd", "4i", 0.1532, 0, 0.9394], ["Pd", "4i", 0.3062, 0, 0.7382], ["Pd", "4i", 0.482, 0, 0.2093], ["Si", "2a", 0, 0, 0], ["Sb", "4i", 0.3228, 0, 0.3164]], "relaxed_in": "r²SCAN", "starting_structure": "a calculated one from the Alexandria database"}, "ground_state": {"method": "r²SCAN", "program": "our DFT code", "energy_above_hull_meV_per_atom": 38, "magnetic_order": "none"}, "run_times": {"this_property": ["Our DFT code, r²SCAN single point with Bader charges (11 atoms, 540 k-points): 18 s on 16 vCPUs (AMD EPYC)."]}}